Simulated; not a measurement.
{"material": "amorphous As₁₇Se₅₃Te₃₀", "family": "selector and phase-change alloys", "design": {"base": "Se", "second": "Te", "second_percent": 30, "third": "As", "third_percent": 17, "fourth": null, "fourth_percent": 0}, "nominal_atomic_percent": {"As": 17.0, "Se": 53.0, "Te": 30.0}, "method": "A learned potential (a NEP) made 4 melts of about 100 atoms at 1400 K. The DFT code then cooled them on r²SCAN+rVV10's own forces, from 1200 to 300 K at 14 K/ps under 0.3 GPa, at Γ, with large-core PAW datasets, a cutoff of 300 eV, a smearing of 0.15 eV, steps of 10 fs and a loose convergence of the electrons. It then relaxed the atoms and the volume at 0 K, with its usual datasets. The load was chosen to bring six trial glasses near their measured densities when a learned potential cooled them. So fast a quench leaves more disorder than a real glass has, and the composition may really crystallise or unmix. The DFT code calculated the cells in r²SCAN+rVV10 at Γ, without spin. A cell counts as relaxed if no force is over 0.15 eV/Å. A learned potential proposes how the ions follow a strain or a field, and directions in which it slides are pinned. That can leave one cell's modulus a fifth too high. The moduli are Voigt's averages, an upper bound. Neighbours are counted within 0.4 Å of the sum of their covalent radii but not across four-membered rings, and their means are over the atoms. The mean bond length averages each kind of bond's median. The formation energy is from the elements' crystals, in the same build and at the same cutoff but on their own k-meshes, with no correction. The electrons' responses are plain r²SCAN's. ε∞ and the Born charges are by perturbation theory, on a shifted 2×2×2 mesh. The spectrum is the DFT code's, of independent electrons on a 2×2×2 mesh, with the empty bands raised by HSE06's shift. Tauc's line is fitted where α is 100,000 to 400,000 per cm. The index is at 1550 nm, from that spectrum alone. The index leaves out the defects' absorption, below the Tauc gap or under 0.25 eV in r²SCAN. From that cut up to the foot of the range of Tauc's fit, or to 0.2 eV above the cut if that is higher, ε₂ is capped by a curve of Tauc's form, (1 − cut/E)², which is scaled to meet the spectrum there, so that ε₂ falls to zero with no step. That shape is a choice. The index's standard error holds the cut and the cap still. A nearly gapless cell's index can be a fifth from the others'. In plain r²SCAN the mean gap of the cells is 0.99 eV at Γ, but 0.91 eV on the spectrum's mesh, so a gap at Γ can overstate a cell's band gap.", "check_against_measurements": "None of these values has been checked against measurements.", "density_g_per_cm3": {"mean": 4.816, "standard_error": 0.037, "cells": 4}, "youngs_modulus_gpa": null, "refractive_index": {"mean": 3.161, "standard_error": 0.046, "cells": 4}, "static_dielectric_constant": {"mean": 15.372, "standard_error": 1.487, "cells": 4}, "tauc_gap_ev": {"mean": 1.17, "standard_error": 0.036, "cells": 4}, "mean_coordination": {"mean": 2.2, "standard_error": 0.012, "cells": 4}, "mean_bond_length_angstrom": {"mean": 2.512, "standard_error": 0.004, "cells": 4}, "formation_energy_ev_per_atom": {"mean": 0.042, "standard_error": 0.003, "cells": 4}, "reuss_lower_bound_on_youngs_modulus_gpa": null, "neighbours": {"As": {"As": {"number": 0.088, "median_distance_angstrom": 2.498}, "Se": {"number": 2.397, "median_distance_angstrom": 2.424}, "Te": {"number": 0.515, "median_distance_angstrom": 2.653}}, "Se": {"As": {"number": 0.769, "median_distance_angstrom": 2.424}, "Se": {"number": 0.575, "median_distance_angstrom": 2.366}, "Te": {"number": 0.651, "median_distance_angstrom": 2.57}}, "Te": {"As": {"number": 0.292, "median_distance_angstrom": 2.653}, "Se": {"number": 1.15, "median_distance_angstrom": 2.57}, "Te": {"number": 0.667, "median_distance_angstrom": 2.769}}}, "spectrum": {"note": "Near and below the gap it includes the defect states that so fast a quench leaves. There one cell's transition can dominate, and so coarse a mesh can exaggerate it.", "photon_energy_ev": [0.2, 0.7, 1.2, 1.7, 2.2, 2.7, 3.2, 3.7, 4.2], "epsilon_2": [0.0, 0.0, 0.006, 3.27, 7.904, 10.429, 11.263, 10.919, 9.739]}, "each_cells_hse06_gap_between_levels_at_gamma_ev": [1.415, 1.367, 1.48, 1.402], "hse06_shift_of_the_spectrum_ev": 0.448, "each_cells_refractive_index": [3.217, 3.189, 3.022, 3.213], "notes_on_the_results": {"why_null": "Values of youngs_modulus_gpa and reuss_lower_bound_on_youngs_modulus_gpa that aren't known to be sound are left out.", "remarks": ["HSE06's highest filled and lowest empty levels at Γ may be a defect's.", "HSE06's shift is how much further apart it puts the six levels on each side of the gap, on average, than r²SCAN does.", "Tauc's line is fitted to the cells' mean r²SCAN spectrum of independent electrons, raised by HSE06's shift, where α is 100,000 to 400,000 cm⁻¹.", "The cells that have a spectrum have a mean density of 4.816 g/cm³.", "The index depends on the place and the shape of its cut. With a linear ramp from 0.2 eV below the cut to 0.2 eV above it, in place of the cap, it would be 3.161."]}, "run_times": ["melt and quench on a learned NEP in LAMMPS, and an anneal on PET-MAD-S 1.6, of which only 4 hot melts are used here, 6 runs (96 to 104 atoms): 769 to 1,441 s each on 4 vCPUs (AMD EPYC, Intel Xeon).", "r²SCAN+rVV10 dynamics in the DFT code, for one of a quench's four stages, 16 runs (96 to 104 atoms): 177 to 276 s each on one H100.", "r²SCAN+rVV10 relaxation, 4 runs (96 to 104 atoms): 372 to 896 s each on 8 vCPUs (Intel Xeon).", "r²SCAN optical spectrum and HSE06 levels in the DFT code, 4 runs (96 to 104 atoms): 204 to 365 s each on 16 vCPUs (AMD EPYC, Intel Xeon).", "r²SCAN+rVV10 elastic constants in the DFT code, with the ions' moves proposed by the learned potential PET-MAD-S 1.6, 4 runs (96 to 104 atoms): 241 to 361 s each on 16 vCPUs (AMD EPYC, Intel Xeon).", "r²SCAN response to a field in the DFT code, 4 runs (96 to 104 atoms): 19 to 24 s each on one H100.", "r²SCAN+rVV10 force constants in the DFT code, along moves proposed by the learned potential PET-MAD-S 1.6, 4 runs (96 to 104 atoms): 111 to 278 s each on 16 vCPUs (AMD EPYC, Intel Xeon)."]}